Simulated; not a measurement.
{"material": "amorphous SiO₂/largely crystalline HfO₂ with an oxide layer of 75% La and 25% Mg", "family": "dipole layers between amorphous silica and largely crystalline hafnia", "design": {"dopant": "La", "codopant": "Mg", "share": 25}, "added_cations_1e14_per_cm2": {"La": 5.44, "Mg": 1.81}, "method": "Learned potentials made this structure. NEP89 quenched the two films, and PET-MAD relaxed them, and then, with every mass set to 25 u, melted the middle of the stack at 5000 K, held it at 3200 K for 4.5 ps, cooled it to 1400 K in 9 ps and then to 100 K, and relaxed it. r²SCAN at 500 eV (PAW, Γ point, dipole correction) then relaxed it for up to 12 steps, towards 0.12 eV/Å. Atoms tagged 0 stayed where the potentials put them, and those tagged 2 moved as one body. The undoped stacks' and crystalline oxides' values were calculated beforehand in the DFT code, with the same PAW files. A threshold shift is the vacuum step of a blank, which is the same stack with a layer of HfO₂, less this stack's.", "check_against_measurements": "This method missed its check: for six elements, differences between mean shifts were 0.32 V off, where 0.25 was allowed and predicting no change gives 0.44. That supports a large change's direction, and not its size. The other quantities are unchecked.", "limits": "There is no silicon channel, gate metal or fixed charge, and the layer was put at the interface by hand. The potentials have no explicit long-range electrostatics. PET-MAD's energies favour large dipoles more than r²SCAN's do, so it probably exaggerates differences between layers. The slab's free faces can set its gap. The melt's height is fixed by an assumed volume for each oxide, which the added thickness mostly repeats.", "note": "This is one small glass. Its step scatters from glass to glass by 0.6 to 1.2 V, depending on the layer, so only the mean of many is a prediction. A state's shares are as the DFT code divides it among the atoms, and another division would give other shares.", "zero_of_the_shifts": "The blank only adds HfO₂ to HfO₂, which should shift nothing, yet its vacuum step lies 0.26 ± 0.05 V from that of the stack with no layer, for an unknown cause. So the zero of these shifts is unsure by about that much, and those from the blank were mostly more negative than the measured ones.", "threshold_shift_of_all_cells_V": {"mean": -0.544, "standard_error": 0.069, "cells": 126, "mean_from_the_stack_with_no_layer": -0.279}, "r2SCAN": {"vacuum_step_hafnia_less_silica_eV": -2.152, "slab_gap_eV": 3.577, "highest_filled_state_shares": {"Si": 0.02, "O": 0.94, "Hf": 0.01, "La": 0.03, "Mg": 0.01}, "lowest_empty_state_shares": {"Si": 0.0, "O": 0.4, "Hf": 0.59, "La": 0.0, "Mg": 0.0}, "threshold_shift_V": 0.177, "largest_force_left_eV_per_angstrom": 0.094, "dopants": {"La": {"effective_coordination_number": 5.1, "oxygen_bond_angstrom": 2.427, "share_of_its_oxygens_on_Si": 0.59, "share_of_its_oxygens_on_Hf": 0.48}, "Mg": {"effective_coordination_number": 4.0, "oxygen_bond_angstrom": 2.028, "share_of_its_oxygens_on_Si": 0.5, "share_of_its_oxygens_on_Hf": 0.62}}, "Si_O_Si_bridges": 40, "oxygens_on_one_Si": 16, "O_O_bonds": 0}, "structure_from_the_learned_potentials": {"cell_angstrom": [10.5, 10.5, 29.0], "elements": "Si Si O O O Si O Si Si O O Si O O Si O O O O O O Si O O Si Si Si Si O O O Si O O O O Si O Si O O O O O Si O O O Si O O Si O Si O O Si O O O Si O Si O O O O O Si O Si O O O O Hf O Hf O Hf O O Hf O Hf Hf O O Hf O O O Hf O Hf O Hf O O O Hf O Hf O Hf Hf O Hf O O O O O O O O O O O O Hf O O O O Hf Hf O O Hf O O O Hf Hf Hf O Hf O O Hf O O O La O La O La Mg O O O La O O O O Mg O La O La", "tags": "0110110001000111101101101011110110011101111111001001001110100000110001002121111122221222211212122111112211122121112121212212121212222122211122111111111111111111111", "positions_angstrom": [[5.265, 9.789, 6.15], [7.475, 5.84, 9.199], [2.909, 4.298, 11.368], [4.364, 3.748, 6.555], [8.666, 5.439, 10.318], [2.132, 5.672, 11.668], [2.082, 4.79, 7.205], [4.171, 7.804, 8.163], [0.012, 1.104, 6.877], [1.556, 8.788, 11.418], [4.382, 6.175, 7.883], [0.307, 8.926, 5.885], [2.952, 1.602, 7.36], [7.821, 10.21, 10.228], [8.838, 9.151, 10.868], [5.448, 0.619, 10.499], [7.147, 0.827, 12.564], [5.263, 8.869, 7.527], [10.233, 3.944, 11.589], [8.201, 8.233, 12.043], [6.665, 4.502, 8.676], [5.557, 7.487, 15.196], [1.776, 2.927, 9.092], [0.81, 10.486, 5.988], [8.56, 1.755, 17.197], [8.231, 9.89, 6.122], [0.752, 9.664, 12.557], [3.106, 8.379, 11.154], [3.824, 4.418, 18.215], [1.334, 0.523, 13.16], [0.596, 0.721, 8.375], [6.982, 0.886, 10.966], [1.13, 6.232, 15.761], [3.448, 6.298, 5.514], [4.139, 8.991, 5.224], [3.864, 9.647, 11.842], [3.972, 0.603, 11.103], [7.377, 2.29, 10.182], [2.056, 1.378, 8.693], [3.217, 6.882, 11.815], [9.431, 8.246, 9.682], [0.242, 8.779, 13.833], [6.522, 6.715, 10.14], [4.656, 4.155, 13.335], [10.209, 4.906, 10.243], [3.844, 1.906, 12.078], [1.498, 8.148, 5.094], [10.365, 4.466, 8.682], [10.39, 4.593, 13.09], [6.758, 9.815, 5.464], [2.825, 8.132, 7.305], [6.2, 3.216, 9.55], [8.307, 6.558, 7.975], [2.994, 7.885, 5.697], [3.754, 8.174, 9.68], [2.856, 0.648, 9.897], [4.204, 3.503, 11.946], [8.932, 0.849, 6.514], [9.879, 10.065, 11.733], [9.318, 9.075, 5.196], [3.603, 5.219, 6.775], [0.397, 2.699, 6.766], [4.455, 2.186, 7.161], [5.073, 0.924, 6.324], [5.391, 3.768, 10.855], [0.986, 5.911, 10.518], [5.297, 2.321, 8.56], [10.45, 8.149, 7.304], [1.056, 3.74, 7.875], [6.232, 8.088, 13.842], [9.045, 8.014, 8.133], [8.076, 9.159, 7.555], [2.077, 5.66, 23.846], [1.784, 9.75, 20.102], [9.072, 5.659, 23.843], [8.723, 7.817, 17.379], [6.197, 5.986, 15.442], [3.783, 5.846, 19.701], [0.519, 4.229, 18.185], [7.372, 0.39, 19.597], [9.065, 2.85, 23.902], [2.071, 0.409, 23.852], [0.323, 1.701, 23.48], [0.327, 0.447, 21.896], [0.438, 0.872, 19.697], [9.079, 9.538, 22.383], [9.077, 0.41, 23.854], [0.322, 3.174, 22.094], [3.824, 6.949, 23.478], [5.406, 3.188, 16.342], [4.129, 9.802, 18.165], [5.574, 8.099, 23.905], [7.229, 5.67, 19.739], [5.57, 0.409, 23.839], [0.332, 8.32, 19.713], [7.332, 0.442, 21.896], [2.075, 4.287, 22.375], [8.982, 4.472, 20.322], [1.009, 1.369, 17.882], [9.074, 1.48, 18.834], [5.555, 3.152, 18.382], [3.872, 1.811, 18.06], [9.07, 4.284, 22.376], [7.31, 5.696, 21.896], [0.232, 5.296, 19.811], [3.933, 0.564, 19.726], [6.966, 1.474, 17.669], [5.567, 4.289, 22.379], [2.077, 2.851, 23.903], [9.368, 6.899, 19.492], [2.074, 8.101, 23.904], [1.674, 6.862, 19.656], [2.188, 1.816, 20.069], [7.148, 4.304, 18.302], [7.329, 8.42, 22.093], [7.052, 6.859, 18.057], [5.57, 5.657, 23.857], [9.366, 9.816, 20.247], [3.812, 0.44, 21.891], [8.7, 8.176, 15.499], [5.575, 9.531, 22.375], [5.567, 2.849, 23.903], [2.11, 4.424, 20.222], [3.825, 8.416, 22.086], [5.607, 9.675, 20.227], [3.819, 1.7, 23.472], [0.137, 4.542, 16.207], [3.821, 3.164, 22.078], [5.688, 1.65, 19.849], [7.324, 6.949, 23.48], [0.327, 8.42, 22.083], [0.329, 5.697, 21.891], [7.317, 3.169, 22.084], [2.224, 3.046, 18.339], [0.327, 6.953, 23.474], [2.076, 9.537, 22.377], [3.828, 5.693, 21.894], [5.568, 8.309, 18.525], [5.49, 4.457, 20.207], [2.773, 10.365, 15.747], [7.32, 1.703, 23.474], [9.079, 8.099, 23.906], [3.902, 7.116, 18.119], [9.18, 5.903, 16.674], [2.424, 8.161, 16.574], [9.065, 0.692, 16.076], [8.17, 9.746, 13.927], [1.301, 5.484, 13.061], [6.969, 6.348, 12.348], [10.144, 7.095, 14.583], [5.534, 6.945, 20.063], [5.674, 8.663, 16.351], [9.22, 5.666, 13.471], [3.938, 4.734, 15.414], [3.95, 7.152, 15.101], [1.97, 3.342, 16.261], [0.121, 8.648, 17.798], [7.469, 9.344, 18.365], [7.476, 4.87, 16.478], [8.902, 3.23, 16.6], [0.917, 1.219, 15.277], [0.059, 3.563, 14.33], [4.756, 0.591, 16.182]]}, "structure_after_r2SCAN": {"cell_angstrom": [10.5, 10.5, 29.0], "elements": "Si Si O O O Si O Si Si O O Si O O Si O O O O O O Si O O Si Si Si Si O O O Si O O O O Si O Si O O O O O Si O O O Si O O Si O Si O O Si O O O Si O Si O O O O O Si O Si O O O O Hf O Hf O Hf O O Hf O Hf Hf O O Hf O O O Hf O Hf O Hf O O O Hf O Hf O Hf Hf O Hf O O O O O O O O O O O O Hf O O O O Hf Hf O O Hf O O O Hf Hf Hf O Hf O O Hf O O O La O La O La Mg O O O La O O O O Mg O La O La", "tags": "0110110001000111101101101011110110011101111111001001001110100000110001002121111122221222211212122111112211122121112121212212121212222122211122111111111111111111111", "positions_angstrom": [[5.265, 9.789, 6.15], [7.463, 5.843, 9.181], [2.882, 4.366, 11.282], [4.364, 3.748, 6.555], [8.633, 5.418, 10.31], [2.076, 5.709, 11.628], [2.082, 4.79, 7.205], [4.171, 7.804, 8.163], [0.012, 1.104, 6.877], [1.504, 8.852, 11.267], [4.382, 6.175, 7.883], [0.307, 8.926, 5.885], [2.952, 1.602, 7.36], [7.734, 10.14, 10.238], [8.793, 9.111, 10.862], [5.405, 0.623, 10.516], [7.126, 0.809, 12.555], [5.263, 8.869, 7.527], [10.254, 3.877, 11.487], [8.242, 8.143, 12.038], [6.665, 4.502, 8.676], [5.491, 7.384, 15.031], [1.78, 2.927, 9.088], [0.81, 10.486, 5.988], [8.5, 1.576, 17.013], [8.231, 9.89, 6.122], [0.734, 9.696, 12.444], [3.062, 8.422, 11.118], [3.766, 4.235, 18.038], [1.35, 0.569, 12.965], [0.596, 0.721, 8.375], [6.944, 0.861, 10.96], [1.041, 6.125, 15.671], [3.448, 6.298, 5.514], [4.139, 8.991, 5.224], [3.808, 9.672, 11.864], [3.926, 0.622, 11.104], [7.355, 2.273, 10.199], [2.056, 1.378, 8.693], [3.109, 6.946, 11.825], [9.43, 8.243, 9.678], [0.329, 8.815, 13.765], [6.506, 6.725, 10.102], [4.612, 4.204, 13.26], [10.182, 4.917, 10.213], [3.785, 1.965, 12.018], [1.498, 8.148, 5.094], [10.365, 4.466, 8.682], [10.362, 4.494, 12.99], [6.758, 9.815, 5.464], [2.825, 8.132, 7.305], [6.202, 3.214, 9.539], [8.307, 6.558, 7.975], [2.994, 7.885, 5.697], [3.767, 8.186, 9.68], [2.841, 0.633, 9.885], [4.159, 3.554, 11.876], [8.932, 0.849, 6.514], [9.804, 10.067, 11.718], [9.318, 9.075, 5.196], [3.603, 5.219, 6.775], [0.397, 2.699, 6.766], [4.455, 2.186, 7.161], [5.073, 0.924, 6.324], [5.375, 3.797, 10.819], [0.913, 5.965, 10.506], [5.297, 2.321, 8.56], [10.45, 8.149, 7.304], [1.056, 3.74, 7.875], [6.136, 8.012, 13.684], [9.045, 8.014, 8.133], [8.076, 9.159, 7.555], [2.007, 5.452, 23.644], [1.73, 9.52, 19.916], [9.002, 5.451, 23.641], [8.66, 7.623, 17.176], [6.146, 5.892, 15.268], [3.7, 5.669, 19.497], [0.435, 3.997, 18.01], [7.325, 0.184, 19.402], [8.996, 2.642, 23.7], [2.001, 0.201, 23.65], [0.254, 1.493, 23.278], [0.257, 0.239, 21.695], [0.396, 0.632, 19.464], [9.009, 9.33, 22.181], [9.007, 0.202, 23.652], [0.253, 2.966, 21.892], [3.754, 6.741, 23.276], [5.383, 3.056, 16.177], [4.046, 9.609, 17.979], [5.504, 7.891, 23.704], [7.173, 5.486, 19.537], [5.5, 0.201, 23.637], [0.249, 8.099, 19.544], [7.262, 0.234, 21.694], [2.005, 4.079, 22.173], [8.916, 4.259, 20.128], [0.989, 1.155, 17.668], [9.031, 1.278, 18.629], [5.508, 2.969, 18.223], [3.827, 1.64, 17.89], [9.0, 4.077, 22.175], [7.24, 5.488, 21.694], [0.154, 5.086, 19.61], [3.873, 0.364, 19.527], [6.911, 1.293, 17.485], [5.497, 4.081, 22.177], [2.007, 2.643, 23.701], [9.29, 6.693, 19.328], [2.005, 7.893, 23.702], [1.603, 6.653, 19.443], [2.104, 1.607, 19.877], [7.1, 4.122, 18.117], [7.259, 8.212, 21.892], [6.977, 6.693, 17.893], [5.5, 5.449, 23.655], [9.282, 9.613, 20.063], [3.742, 0.232, 21.689], [8.709, 7.956, 15.296], [5.505, 9.323, 22.173], [5.497, 2.641, 23.701], [2.037, 4.22, 20.026], [3.756, 8.208, 21.884], [5.539, 9.473, 20.034], [3.749, 1.492, 23.27], [0.055, 4.424, 16.064], [3.752, 2.956, 21.876], [5.632, 1.441, 19.664], [7.254, 6.741, 23.278], [0.257, 8.212, 21.882], [0.259, 5.489, 21.689], [7.247, 2.961, 21.882], [2.167, 2.858, 18.155], [0.257, 6.745, 23.272], [2.006, 9.329, 22.175], [3.759, 5.485, 21.692], [5.502, 8.119, 18.352], [5.431, 4.254, 20.017], [2.75, 10.272, 15.553], [7.25, 1.495, 23.272], [9.01, 7.891, 23.704], [3.84, 6.927, 17.911], [9.076, 5.69, 16.602], [2.352, 8.107, 16.422], [9.005, 0.498, 15.906], [8.079, 9.677, 13.891], [1.236, 5.457, 13.012], [6.938, 6.249, 12.296], [10.215, 7.037, 14.315], [5.45, 6.745, 19.884], [5.672, 8.537, 16.192], [9.182, 5.54, 13.388], [3.862, 4.664, 15.359], [3.881, 7.072, 14.971], [1.932, 3.206, 16.098], [0.03, 8.504, 17.652], [7.408, 9.163, 18.174], [7.377, 4.658, 16.266], [8.845, 3.034, 16.398], [0.871, 1.122, 15.089], [0.029, 3.44, 14.197], [4.749, 0.47, 15.996]]}, "run_times": ["melt and quench of 2 cells with the learned potential PET-MAD, 64 runs (163 atoms): 2,056 to 5,463 s each on 4 vCPUs (AMD EPYC, Intel Xeon).", "r²SCAN relaxation, 126 runs (163 atoms): 130 to 1,142 s each on 16 vCPUs (AMD EPYC, Intel Xeon).", "HSE06 single point, 4 runs (163 atoms): 418 to 1,018 s each on 16 vCPUs (AMD EPYC, Intel Xeon)."]}